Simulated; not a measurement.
{"formula": "BaTiO3", "space_group": "Pm-3m", "property": "surface energy and band edges", "of": {"face": "(1 0 0)", "termination": "half a plane of TiO2, with BaO at 2.00 Å beneath it as cut"}, "method": {"name": "r²SCAN on a slab, with HSE06 for the band edges that are marked so", "program": "dft", "known_error": "In our tests on ten faces, ionisation energies were on average 0.4 eV off in HSE06 and 0.8 in r²SCAN, and up to 1.1 and 1.7 too low (MgO), and seven faces' affinities 0.3 and 0.4 eV off on average, and up to 0.9 and 1.2; the surface energy is untested."}, "notes": ["The cut leaves half of one plane on each side, and a face that ends in a whole plane can have very different values.", "The cut breaks 25.1 Ba–O (2.82 Å) and 12.5 Ti–O (2.00 Å) bonds per nm², for the two new faces together.", "The slab is bare and stoichiometric. A learned potential (PET-OMat) chose its cut and starting positions, from which r²SCAN relaxed it, with its middle held. A reconstruction may have been missed.", "The remaining notes are on the crystal's structure and ground state.", "A measured crystal that otherwise matches it is reported with a distortion to a lower symmetry, which the calculated one lacks.", "The crystal lies 9 meV per atom above another structure of this formula, a measured one (COD 9016624) in space group R3m.", "A real form can lie above another if it is made at high pressure or temperature. DFT can also misrank two forms, as r²SCAN puts rutile above anatase, and hcp Co above bcc.", "The gap in r²SCAN is typically 20 to 30% too narrow, by our tests."], "caution": "Some of these results are doubtful; see the notes after them.", "values": {"surface_energy_J_per_m2": 1.2, "ionisation_energy_eV": 6.11, "electron_affinity_eV": 3.94, "ionisation_energy_hse06_eV": 6.76, "electron_affinity_hse06_eV": 3.54, "gap_at_face_eV": 2.17, "tensile_surface_stress_averaged_over_directions_N_per_m": 1.3, "outer_atoms_move_out_from_slab_middle_A": {"Ti": 0.03, "O": {"least": 0.1, "greatest": 0.23}}}, "measured": ["Measured on BaTiO3 (phase not stated): electron affinity 3.82 eV (conduction band minimum relative to vacuum).", "Measured on BaTiO3 (P4mm): electron affinity 3.82 eV."], "structure": {"cell": {"a": 3.994}, "sites": [["Ba", "1a", 0, 0, 0], ["Ti", "1b", 0.5, 0.5, 0.5], ["O", "3c", 0, 0.5, 0.5]], "relaxed_in": "r²SCAN", "starting_structure": "a calculated one from the Materials Project", "slab": {"atoms": 60, "thickness_A": 24.0, "surface_cell": {"a": 3.99, "b": 7.99, "gamma": 90.0}}}, "ground_state": {"method": "r²SCAN", "program": "dft", "energy_above_hull_meV_per_atom": 9, "magnetic_order": "none"}, "notes_on_the_results": {"notes": ["Relaxed in the learned potential, the crystal itself gains a little by distorting, which may have lowered this surface energy by up to 0.11 J/m².", "Another cut of this face gives 1.13 J/m², as the mean of its two sides."]}, "run_times": {"this_property": ["The learned potential PET-OMat, first guess at the structure, which DFT may not use (5 atoms): 10 s on 4 vCPUs (Intel Xeon).", "The learned potential PET-OMat, screening and relaxations of candidate slabs, 3 runs (at most 128 atoms): from 41 s (1 face) to 3.1 min (7 faces) on 16 vCPUs (AMD EPYC), summing to 4.9 min.", "r²SCAN relaxation in a fixed cell, 7 runs (cell with vacuum): from 51 s (30 atoms, 36 k-points, 6 steps) to 6.5 min (60 atoms, 15 k-points, 16 steps) on 16 vCPUs (AMD EPYC), summing to 19 min.", "r²SCAN relaxation in a fixed cell (20 atoms, 25 k-points, cell with vacuum, 5 steps): 46 s on 4 vCPUs (AMD EPYC).", "r²SCAN single point, 14 runs: from 3 s (5 atoms, 252 k-points) to 2.2 min (40 atoms, 18 k-points, cell with vacuum) on 4 vCPUs (AMD EPYC), summing to 8.8 min.", "r²SCAN single point, 4 runs (cell with vacuum): from 25 s (55 atoms, 12 k-points) to 76 s (60 atoms, 12 k-points) on 16 vCPUs, summing to 3.0 min.", "r²SCAN single point with band energies, 4 runs (cell with vacuum): from 41 s (30 atoms, 64 k-points, bands at 23 k-points) to 3.0 min (60 atoms, 18 k-points, bands at 26 k-points) on 16 vCPUs (AMD EPYC), summing to 7.6 min.", "r²SCAN single point with band energies, 2 runs (5 atoms, bands at 1 k-point): 1 s (108 k-points) and 2 s (128 k-points) on 4 vCPUs (AMD EPYC).", "HSE06 single point, 5 runs: from 11 s (5 atoms, 128 k-points) to 12 min (60 atoms, 6 k-points, cell with vacuum) on 16 vCPUs (AMD EPYC), summing to 25 min.", "Together these used 17 vCPU-hours.", "These runs were for 4 cuts of its faces together."]}}